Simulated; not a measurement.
{"formula": "Rb3Na2ReO6", "space_group": "C2/m", "property": "effective masses", "method": {"name": "r²SCAN without spin–orbit coupling or phonons, as the bare bands' conductivity masses, averaged over each edge's carriers at 300 K", "program": "The DFT code and BoltzTraP2 26.3.1", "known_error": "We have no test on bands as narrow as its holes', whose masses depend strongly on the functional, and whose real carriers often hop as small polarons, while in our tests the electrons' masses of 12 semiconductors were 8% off HSE06's."}, "notes": ["A carrier's mass is the harmonic mean over directions.", "The distance to the next band is the least at one k-point, among the states within 0.1 eV of the edge.", "Spin–orbit coupling on its heavy atoms can change the masses markedly.", "Values are capped at 50 mₑ. A heavier mass is only rough, and the interpolation's noise can make it far too light.", "Coordinates of k are in the reciprocal axes of the conventional cell.", "The remaining notes are on the crystal's structure and ground state.", "The gap in r²SCAN is typically 20 to 30% too narrow, by our tests."], "structure": {"cell": {"a": 6.511, "b": 11.657, "c": 5.763, "beta": 104.86}, "sites": [["Rb", "2a", 0, 0, 0], ["Rb", "4h", 0, 0.174, 0.5], ["Na", "4g", 0, 0.3804, 0], ["Re", "2d", 0, 0.5, 0.5], ["O", "4i", 0.3086, 0, 0.7002], ["O", "8j", 0.1616, 0.3851, 0.6973]], "relaxed_in": "r²SCAN", "starting_structure": "a calculated one from the Open Quantum Materials Database"}, "values": {"electron_mass_mₑ": 2.3, "electron_masses_by_direction_mₑ": {"at 7° from c": 1.3, "at 7° from the normal to the bc plane": 2.4, "along b": 8.0}, "electron_density_of_states_mass_mₑ": 4.4, "effective_density_of_conduction_states_at_300_K_per_cm3": 2.3e+20, "conduction_bottom_at": "zone-boundary point k = (0.5, 0.5, −0.5)", "distance_to_the_next_conduction_band_eV": 0.23, "hole_mass_mₑ": 6.1, "hole_masses_by_direction_mₑ": {"at 2° from [101]": 2.3, "along b": 24, "at 9° from [10−1]": "over 50"}, "hole_density_of_states_mass_mₑ": 12, "effective_density_of_valence_states_at_300_K_per_cm3": 1e+21, "valence_top_at": "zone-boundary point k = (0, 0, 0.5)", "distance_to_the_next_valence_band_eV": 0.07}, "ground_state": {"method": "r²SCAN", "program": "dft", "energy_above_hull_meV_per_atom": 37, "magnetic_order": "none"}, "notes_on_the_results": {"notes": ["Holes, whose edge lies at the zone-boundary point k = (0, 0, 0.5): 2.30 mₑ at 2° from [101], 24.0 along b and 84 at 9° from [10−1], with a harmonic mean of 6.15. Their density-of-states mass, with all bands and valleys, is 11.7 mₑ. At the edge's own wavevector, the next band lies 0.15 eV lower. Among the states within 0.1 eV of the edge, that vertical distance falls to about 0.07 eV."]}, "run_times": {"this_property": ["r²SCAN single point with band energies, 5 runs (12 atoms, 45 k-points): from 6 s (bands at 78 k-points) to 19 s (bands at 320 k-points) on 16 vCPUs (Intel Xeon), summing to 59 s.", "BoltzTraP2, band interpolation and Boltzmann transport (12 atoms, 7 bands, 590 irreducible k-points): 7 s on 4 vCPUs (Intel Xeon).", "Together these used 16 vCPU-minutes."]}}